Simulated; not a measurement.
{"formula": "MgZnSe2", "space_group": "Pnma", "property": "band gap", "method": {"name": "HSE06, without phonons or spin–orbit coupling, but for the values that name the coupling", "program": "dft", "known_error": "In our tests on 150 semiconductors to which it gave 1 to 4 eV, HSE06 missed the measured gap by 0.3 eV on average, and was up to about 1 eV too narrow in ionic ones."}, "notes": ["In our tests on 16 gaps under 4 eV, HSE06 with the coupling was 0.2 eV narrower than measured on average, and it can be 1 eV narrower in an ionic crystal."], "caution": "The crystal's structure or ground state is in some doubt; see the notes after the results.", "structure": {"cell": {"a": 10.282, "b": 4.124, "c": 10.606}, "sites": [["Mg", "4c", 0.0415, 0.25, 0.1271], ["Zn", "4c", 0.116, 0.25, 0.5494], ["Se", "4c", 0.3486, 0.25, 0.535], ["Se", "4c", 0.475, 0.25, 0.1433]], "relaxed_in": "r²SCAN+rVV10", "starting_structure": "a calculated one from the Alexandria database"}, "values": {"band_gap_eV": 3.13, "gap_type": "direct", "valence_top_at": "Γ", "conduction_bottom_at": "Γ", "least_direct_gap_eV": 3.13, "band_gap_with_spin_orbit_eV": 3.07}, "ground_state": {"method": "r²SCAN+rVV10", "program": "dft", "energy_above_hull_meV_per_atom": 148, "band_gap_eV": 2.6, "magnetic_order": "none"}, "notes_on_the_results": {"notes": ["The gap with spin–orbit coupling is HSE06's, less the 0.06 eV that the coupling takes from the gap in r²SCAN on this structure.", "The remaining notes are on the crystal's structure and ground state.", "Another structure of this formula, one from Alexandria in space group Pna2_1, lies 124 meV per atom below the crystal."]}, "run_times": {"this_property": ["HSE06 single point (16 atoms, 32 k-points): 20 s on 32 vCPUs (AMD EPYC).", "r²SCAN single point, 2 runs (16 atoms): 12 s (24 k-points) and 24 s (90 k-points) on 4 vCPUs (AMD EPYC).", "r²SCAN single point with band energies (16 atoms, 24 k-points, bands at 62 k-points): 13 s on 16 vCPUs (AMD EPYC).", "r²SCAN single point with band energies (16 atoms, 24 k-points, bands at 4 k-points): 15 s on 4 vCPUs (AMD EPYC).", "r²SCAN+SOC single point with band energies (16 atoms, 24 k-points, with a search for the band edges over many further k-points): 24 s on 16 vCPUs (AMD EPYC).", "Together these used 24 vCPU-minutes.", "Of these, the runs added for a study of the band edges with spin–orbit coupling (methods run: r²SCAN, r²SCAN+SOC) used 13 vCPU-minutes.", "A calculation may also rest on runs that weren't added for it."]}}